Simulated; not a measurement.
{"formula": "SrTeSe2", "space_group": "Pm", "property": "electronic permittivity and Born charges", "method": {"name": "HSE06 perturbation theory, with the ions held, on the structure from r²SCAN+rVV10", "program": "dft", "known_error": "In our tests of HSE06 on 19 crystals without moments, the electronic permittivity was typically 2% from the measured one, and at worst 35% too low."}, "notes": ["The indices and the reflectance, at normal incidence, hold well below the gap and above the vibrations, and the polarisability is by Clausius and Mossotti's relation. A single permittivity is a mean over directions, and the single index and the reflectance follow from the mean electronic permittivity. The principal indices are listed lowest first, and the birefringence is their spread.", "Tensors have x along a and y in the plane of a and b, and a Born tensor is that of the atom at its site's listed position, with a row for each direction of the field. An element's sites are numbered in the structure's order.", "The structure's stability wasn't tested in HSE06.", "The values leave out spin–orbit coupling.", "The remaining notes are on the crystal's structure and ground state.", "Without spin–orbit coupling, a narrow gap in r²SCAN+rVV10 of a compound of Sb, Te, Hg or Tl can be too wide as well as too narrow.", "With spin–orbit coupling a gap in r²SCAN+rVV10 is usually too narrow, so it needn't be nearer the real one than the gap without."], "caution": "Some of these results are doubtful; see the notes after them.", "values": {"electronic_permittivity": 10.3, "refractive_index": 3.22, "principal_refractive_indices": [2.406, 3.374, 3.721], "birefringence": 1.315, "reflectance_below_the_gap": 0.276, "electronic_polarisability_Å3_per_formula_unit": 21.9, "electronic_permittivity_tensor": [[5.9, 0, 0.77], [0, 13.8, 0], [0.77, 0, 11.3]], "born_charges_e": [{"site": "Sr1", "mean": 2.45, "tensor": [[2.31, 0, -0.45], [0, 3.08, 0], [0.24, 0, 1.94]]}, {"site": "Sr2", "mean": 2.31, "tensor": [[2.27, 0, 0.38], [0, 1.74, 0], [-0.13, 0, 2.93]]}, {"site": "Te1", "mean": 1.69, "tensor": [[-0.13, 0, -0.89], [0, 3.17, 0], [-2.58, 0, 2.04]]}, {"site": "Te2", "mean": 3.58, "tensor": [[0.35, 0, 2.03], [0, 6.66, 0], [4.24, 0, 3.74]]}, {"site": "Se1", "mean": -1.95, "tensor": [[-0.42, -0.2, -0.14], [-0.09, -3.22, -0.8], [-0.29, -1.13, -2.21]]}, {"site": "Se2", "mean": -3.07, "tensor": [[-1.98, 0.41, -0.39], [0.6, -4.11, 1.97], [-0.59, 1.95, -3.12]]}]}, "structure": {"cell": {"a": 4.434, "b": 7.746, "c": 7.077, "beta": 92.34}, "sites": [["Sr", "1a", 0, 0, 0], ["Sr", "1b", 0.0126, 0.5, 0.3013], ["Te", "1a", 0.2559, 0, 0.4734], ["Te", "1b", 0.3258, 0.5, 0.8731], ["Se", "2c", -0.0094, 0.25, 0.6492], ["Se", "2c", 0.5133, 0.2546, 0.1405]], "relaxed_in": "r²SCAN+rVV10", "starting_structure": "a calculated one from the Alexandria database"}, "ground_state": {"method": "r²SCAN+rVV10", "program": "dft", "energy_above_hull_meV_per_atom": 56, "magnetic_order": "none"}, "notes_on_the_results": {"notes": ["Where the gap without exact exchange is narrow or closed, as it is here, HSE06's electronic permittivity can be far off."]}, "run_times": {"this_property": ["HSE06 single point (8 atoms, 45 k-points): 27 s on 16 vCPUs (Intel Xeon).", "HSE06 DFPT permittivity and Born charges with their ground state (8 atoms, 45 k-points, 360-point k-mesh for the field's response in a reduced basis, 768-point k-mesh for the sum of the electric susceptibility, 12-point k-mesh for the exact exchange in that response): 41 min on 32 vCPUs (Intel Xeon).", "Together these used 22 vCPU-hours."]}}